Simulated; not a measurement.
{"reaction": "[FeCl2]2 → 2 FeCl2", "what": "Splitting the dimer of iron dichloride, in the gas", "about": "Each species is calculated as one uncharged molecule in vacuum, in its lowest form found, whatever its form in a real solid, liquid or vapour. Molecules are chosen to fill series, and some have never been made.", "series": ["Splitting the dimer of MCl2, in the gas", "Splitting the dimer of FeZ2, in the gas"], "method": {"program": "The DFT code, in Gaussian basis sets, with all electrons and scalar relativity (X2C).", "structures": "Shapes, conformers and spins were searched with the learned potential OrbMol-v2. The lowest few of each spin were then relaxed in PBE0-D3(BJ), which also gave the harmonic vibrations. That used x2c-TZVPPall on C and H, and the energies' basis on other atoms.", "energies": "Single points on those structures, each with a search for lower electronic states, in x2c-TZVPPall (quadruple zeta from K on) with added diffuse functions, and with no counterpoise correction. Open shells are unrestricted, and so is a singlet where that lowers it. Each species has the spin that is lowest in ωB97M-V, which is the main method. ωB97M(2) is a double hybrid. Its second-order term can fail badly for a partly filled d shell, above all in the first row.", "thermal_terms": "An ideal gas at 1 bar, of rigid rotors with PBE0-D3(BJ)'s unscaled harmonic vibrations. The entropy of modes under about 100 cm⁻¹ is damped by Grimme's formula. Only one conformer counts, so entropies and free energies of floppy molecules are rough. All the methods share these terms, and the spin–orbit shift.", "charges_and_bond_orders": "Intrinsic charges and spin populations come from the DFT code's own form of intrinsic atomic orbitals, and bond orders are Wiberg–Mayer indices in similar orbitals.", "spin_orbit_coupling": "Only degenerate radicals' first-order lowering is counted, from their PBE0 orbitals, or for a free atom from the DFT code's built-in PBE atom."}, "check_against_measurements": "On 20 measured enthalpies of splitting dimers (halides of Li, Na, K, Al, Ga, In, Sn and Fe, and Al2Me6), ωB97M-V is off by a mean of 5 kJ/mol (3.1%), and passes the marks that were set beforehand. Its changes between like molecules are 14% off, and 28 of the 28 clear ones have the right sign. The other methods' mean errors are PBE0-D3(BJ) 3.7%, r²SCAN-D4 3.7%, ωB97M(2) 2.9%, CCSD(T) 1.5% on 12. CCSD(T)'s leaves out 2 cases with a free Cu atom or opposed spins, withheld by a rule made after this check showed that such values can be far off.", "check_of_the_search": "Of 139 random reactions that were searched again, with 2.5 times the effort and other random starts, 0 of 263 species and 2 of 32 saddles came out over 4 kJ/mol lower. The largest fall in a barrier was 41 kJ/mol (13%). The reaction enthalpies moved by a mean of 0.1 kJ/mol (0.04%). That leaves out 1 whose repeat hadn't ended.", "doubts": ["Some of these results are doubtful; see the notes after them."], "products_less_reactants": {"enthalpy_at_298_K_kJ_per_mol": {"ωB97M-V": 142.3, "PBE0-D3(BJ)": 137.2, "r²SCAN-D4": 155.0, "ωB97M(2)": 147.5}, "agreement": "The 4 values agree on its sign. They span 18 kJ/mol, or 13% of ωB97M-V's.", "no_value": {"CCSD(T)": "A species has opposed spins, which this run wasn't set up to hold."}, "its_parts_kJ_per_mol": {"ωB97M-V electronic energy": 151.2, "spin–orbit shift": -9.3, "PBE0-D3(BJ) zero-point energy": -2.5, "heating to 298 K": 2.8}, "PBE0-D3(BJ)_entropy_at_298_K_J_per_mol_K": 164, "ωB97M-V_Gibbs_energy_at_1_bar_kJ_per_mol": {"298 K": 93, "500 K": 58, "700 K": 23}, "D3(BJ)_dispersion's_part_of_PBE0's_value_kJ_per_mol": 13.4}, "ceilings_on_the_rate": {"method": "A rough ceiling, as no path was searched: the equilibrium constant, times the rate at which the two products would rejoin if every collision of hard spheres 5 Å across did so, and at most kT/h. A barrier to rejoining, a change of spin or the need to line up makes the real rate lower, perhaps by powers of ten. It's the forward rate alone, in the high-pressure limit, so a small molecule at a reactor's pressure can be far slower, and a surface far faster. The rates aren't checked against measurements, and an error of 10 kJ/mol changes one 8-fold at 300 °C. The methods share their entropies, whose error can be tenfold too, and isn't in the spread.", "200 °C": {"log10_of_the_rate_per_s": {"ωB97M-V": 2.4, "PBE0-D3(BJ)": 3.0, "r²SCAN-D4": 1.0, "ωB97M(2)": 1.8}, "spread_across_methods_in_powers_of_ten": 2.0, "in_ωB97M-V": {"set_by": "the products' parting", "ΔH_kJ_per_mol": 143, "log10_of_the_prefactor_of_exp(−ΔH/RT)_per_s": 18.2}}, "300 °C": {"log10_of_the_rate_per_s": {"ωB97M-V": 5.2, "PBE0-D3(BJ)": 5.7, "r²SCAN-D4": 4.0, "ωB97M(2)": 4.7}, "spread_across_methods_in_powers_of_ten": 1.6, "in_ωB97M-V": {"set_by": "the products' parting", "ΔH_kJ_per_mol": 142, "log10_of_the_prefactor_of_exp(−ΔH/RT)_per_s": 18.2}}, "400 °C": {"log10_of_the_rate_per_s": {"ωB97M-V": 7.1, "PBE0-D3(BJ)": 7.5, "r²SCAN-D4": 6.2, "ωB97M(2)": 6.7}, "spread_across_methods_in_powers_of_ten": 1.4, "in_ωB97M-V": {"set_by": "the products' parting", "ΔH_kJ_per_mol": 142, "log10_of_the_prefactor_of_exp(−ΔH/RT)_per_s": 18.2}}}, "species": [{"species": "[FeCl2]2", "name": "iron dichloride dimer", "formula": "Cl4Fe2", "spin": "singlet", "⟨S²⟩_in_ωB97M-V": 4.0, "spins_tried": ["singlet", "quintet", "nonet"], "electronic_energies_of_other_low_spins_over_this_one_kJ_per_mol": {"nonet": {"ωB97M-V": 6.0, "PBE0-D3(BJ)": 7.0, "r²SCAN-D4": 14.1, "ωB97M(2)": 8.5}}, "starts_relaxed": {"by the learned potential": 62, "by DFT, until clearly higher": 4}, "in_PBE0-D3(BJ)": {"bonds_to_the_centre": [{"ligand": "Cl", "count": 2, "distances_Å": {"Fe–Cl": 2.127}, "bond_order": 0.69, "relaxed_force_constant_N_per_m": 240, "ligand's_intrinsic_charge_e": -0.59}, {"ligand": "Cl", "count": 2, "binds": "bridging", "distances_Å": {"Fe–Cl": [2.304, 2.305]}, "sum_of_those_bonds'_orders": 0.73, "ligand's_intrinsic_charge_e": -0.58}], "angles_degrees": {"Cl–Fe–Cl": [97, 131]}, "distance_between_the_centres_Å": 3.047, "bond_order_between_the_centres": 0.03, "centre's_charge_e": {"intrinsic": 1.17, "Bader": 1.24}, "centre's_intrinsic_spin_population": -3.68, "dipole_moment_D": 0.04, "highest_filled_level_eV": -8.15, "orbital_gap_eV": 4.96, "zero_point_energy_kJ_per_mol": 14.7, "entropy_at_298_K_J_per_mol_K": 416, "strongest_harmonic_infrared_bands_[cm⁻¹,km/mol]": [[113, 14], [252, 28], [327, 59], [440, 239]], "atoms_Å": "Fe 0.000 0.000 0.000; Cl -1.646 -1.142 -0.716; Cl 1.659 -0.501 1.519; Fe 2.368 1.632 1.006; Cl 4.032 2.762 1.700; Cl 0.702 2.137 -0.504"}}, {"species": "FeCl2", "name": "iron dichloride", "formula": "Cl2Fe", "spin": "quintet", "⟨S²⟩_in_ωB97M-V": 6.01, "spins_tried": ["singlet", "triplet", "quintet"], "starts_relaxed": {"by the learned potential": 22, "by DFT, until clearly higher": 10}, "in_PBE0-D3(BJ)": {"bonds_to_the_centre": [{"ligand": "Cl", "count": 2, "distances_Å": {"Fe–Cl": 2.129}, "bond_order": 0.65, "relaxed_force_constant_N_per_m": 245, "ligand's_intrinsic_charge_e": -0.61}], "angles_degrees": {"Cl–Fe–Cl": [180]}, "centre's_charge_e": {"intrinsic": 1.23, "Bader": 1.25}, "centre's_intrinsic_spin_population": 3.8, "dipole_moment_D": 0.0, "highest_filled_level_eV": -8.35, "orbital_gap_eV": 4.69, "zero_point_energy_kJ_per_mol": 6.1, "entropy_at_298_K_J_per_mol_K": 290, "strongest_harmonic_infrared_bands_[cm⁻¹,km/mol]": [[505, 155]], "atoms_Å": "Fe 0.000 0.000 0.000; Cl 1.991 -0.181 0.731; Cl -1.991 0.181 -0.731"}}], "notes_on_the_results": {"doubts": ["In ωB97M-V, [FeCl2]2 is a mixture of spins (⟨S²⟩ is 4.00, against 0.00 for a pure singlet), and its energy isn't corrected for that.", "In ωB97M-V the nonet of [FeCl2]2 is only 6 kJ/mol higher, which is too little to be sure of its spin."], "remarks": ["The dimer is bridged by 2 Cl."]}, "run_times": ["search over shapes, conformers and spins, with the learned potential OrbMol-v2, 2 runs (3 to 6 atoms): 15 to 66 s each on 4 vCPUs (AMD EPYC).", "PBE0-D3(BJ) relaxations and vibrations, in the DFT code (6 atoms): 1,486 s on 16 vCPUs (AMD EPYC).", "single points in four functionals, with PBE0's charges and bond orders, in the DFT code, 3 runs (3 to 6 atoms): 50 to 818 s each on 4 vCPUs (AMD EPYC).", "PBE0-D3(BJ) relaxations and vibrations, in the DFT code (3 atoms): 952 s on 4 vCPUs (AMD EPYC).", "CCSD(T) in a triple-zeta basis, and MP2 in a quadruple-zeta one, in the DFT code (6 atoms): 920 s on 16 vCPUs (AMD EPYC).", "CCSD(T) in a triple-zeta basis, and MP2 in a quadruple-zeta one, in the DFT code (3 atoms): 44 s on 4 vCPUs (AMD EPYC)."]}